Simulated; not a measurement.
{"formula": "AgMnScCl6", "space_group": "P-31c", "property": "altermagnetism and spin splitting", "method": {"name": "r²SCAN+U (U = 1.7 eV on Mn)", "program": "dft", "known_error": "Its classing of a given order agreed with a second analysis for all 137 antiferromagnets in our tests, so it is as sure as the calculated order and structure."}, "notes": ["These values belong to the calculated collinear order, which may well not be the real one, and another order would have others.", "The remaining notes are on the crystal's structure and ground state.", "In our tests on five chlorides and bromides, the gap in r²SCAN with a U was up to 1.5 eV too narrow.", "r²SCAN+U can choose the wrong magnetic order, or give one to a crystal that really has none."], "structure": {"cell": {"a": 6.434, "c": 11.98}, "sites": [["Ag", "2b", 0, 0, 0], ["Mn", "2c", "1/3", "2/3", 0.25], ["Sc", "2d", "2/3", "1/3", 0.25], ["Cl", "12i", 0.0055, 0.3567, 0.6316]], "relaxed_in": "r²SCAN+U (U = 1.7 eV on Mn)", "starting_structure": "a calculated one from the Alexandria database"}, "values": {"is_altermagnet": false, "largest_spin_moment_within_a_sphere_μB": 4.49}, "ground_state": {"method": "r²SCAN+U", "program": "dft", "energy_above_hull_meV_per_atom": 3, "magnetic_order": "antiferromagnetic"}, "notes_on_the_results": {"notes": ["In the calculated order, spins are parallel out to 6.43 Å, and opposed in all of the Mn–Mn pairs at 7.05 Å and in all at 9.54 Å. The real crystal's pattern can be another.", "It isn't an altermagnet, since an inversion takes one spin's atoms to the other's, which makes the two spins' bands the same at every k-point. None of the orders that were searched is one."]}}